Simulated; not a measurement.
{"formula": "NaGeNbO5", "space_group": "C2/c", "property": "effective masses", "method": {"name": "r²SCAN without spin–orbit coupling or phonons, as the bare bands' conductivity masses, averaged over each edge's carriers at 300 K", "program": "The DFT code and BoltzTraP2 26.3.1", "known_error": "We have no test on bands as narrow as its holes', whose masses depend strongly on the functional, and whose real carriers often hop as small polarons, while in our tests the electrons' masses of 12 semiconductors were 8% off HSE06's."}, "notes": ["A carrier's mass is the harmonic mean over directions.", "The distance to the next band is the least at one k-point, among the states within 0.1 eV of the edge.", "The remaining notes are on the crystal's structure and ground state.", "In a wide-gap oxide of Ti, V, Nb, Ta, Mo or W, the gap in r²SCAN is typically 0 to 15% below the measured edge of absorption, by our tests."], "values": {"electron_mass_mₑ": 0.99, "electron_masses_by_direction_mₑ": {"at 2° from c": 0.56, "along b": 1.5, "at 2° from the normal to the bc plane": 1.7}, "electron_density_of_states_mass_mₑ": 1.0, "effective_density_of_conduction_states_at_300_K_per_cm3": 2.6e+19, "conduction_bottom_at": "Γ", "distance_to_the_next_conduction_band_eV": 0.34, "hole_mass_mₑ": 5.6, "hole_masses_by_direction_mₑ": {"at 13° from the normal to the ab plane": 3.5, "along b": 7.8, "at 13° from a": 8.1}, "hole_density_of_states_mass_mₑ": 9.3, "effective_density_of_valence_states_at_300_K_per_cm3": 7.1e+20, "valence_top_at": "Γ", "distance_to_the_next_valence_band_eV": 0.01}, "structure": {"cell": {"a": 6.843, "b": 8.936, "c": 7.411, "beta": 114.81}, "sites": [["Na", "4e", 0, 0.3264, 0.25], ["Ge", "4e", 0, 0.6828, 0.25], ["Nb", "4a", 0, 0, 0], ["O", "4e", 0, 0.0661, 0.25], ["O", "8f", 0.0986, 0.2057, 0.6123], ["O", "8f", 0.1957, 0.4383, 0.9115]], "relaxed_in": "r²SCAN", "starting_structure": "a calculated one from the Alexandria database"}, "ground_state": {"method": "r²SCAN", "program": "dft", "energy_above_hull_meV_per_atom": 0, "magnetic_order": "none"}, "run_times": {"this_property": ["r²SCAN single point with band energies, 5 runs (16 atoms, 48 k-points): from 9 s (bands at 86 k-points) to 19 s (bands at 320 k-points) on 16 vCPUs (Intel Xeon), summing to 70 s.", "r²SCAN single point with band energies (16 atoms, 48 k-points, bands at 1 k-point): 13 s on 4 vCPUs (Intel Xeon).", "BoltzTraP2, band interpolation and Boltzmann transport (16 atoms, 8 bands, 607 irreducible k-points): 11 s on 4 vCPUs (AMD EPYC).", "Together these used 20 vCPU-minutes."]}}